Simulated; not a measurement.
{"formula": "C10H7Br5O", "space_group": "P-1", "property": "relaxed structure and formation energy", "method": {"name": "r²SCAN+rVV10", "program": "dft", "known_error": "On molecular and organic crystals with hydrogen in our tests, none with a Hubbard U, it put 14 formation energies 0.1 eV per atom below their measured enthalpies, and made volumes 5% too small, on average. Its competing phases and elements may have used any of our builds. Put on one zero, their energies agreed within 0.13 meV per atom in nine of ten, but about one magnetic run in fifty ended in another state."}, "notes": ["The hull is built from a list of measured and predicted phases of these elements, in the same method. Most of those were relaxed by a learned potential and then loosely by DFT, which in a few left the potential's cell as it was.", "The formation energy leaves out zero-point energy, which matters with so much hydrogen.", "The cohesive energy is relative to free atoms, and not to free molecules.", "An organic compound can lie far above the hull and still keep, since its bonds change only over high barriers.", "The groups are judged by their atoms' distances, and leave out bonds to metals.", "A label such as C1 counts that element's sites, in the structure's order.", "The formation energy is relative to graphite, H₂ molecules, O₂ molecules and solid Br₂.", "Our list of phases has no other structure of this formula, so none was compared.", "In a crystal of molecules, the gap in r²SCAN+rVV10 was typically 35 to 45% narrower than by G₀W₀ in our tests."], "values": {"formation_energy_eV_per_atom": -0.047, "energy_above_hull_meV_per_atom": 225, "cohesive_energy_eV_per_atom": 4.56, "band_gap_eV": 3.44, "gap_is_direct": false, "least_direct_gap_eV": 3.51, "density_g_per_cm3": 2.78, "volume_Å3_per_atom": 14.11, "magnetic_order": "none", "covalent_groups_of_non_metals_per_formula_unit": {"C10H7Br5O": 1}, "dimensions_of_bonding": 0, "is_polar": false, "nearest_neighbours_Å": {"C–H": 1.09, "C–O": 1.36, "C–C": 1.39, "C–Br": 1.88}, "neighbours": {"C1 and C6": "3 C at 1.39 to 1.50 Å", "C2, C3 and C5": "2 C at 1.39 to 1.40 Å (119 to 121° apart) and 1 Br at 1.88 to 1.89 Å", "C4 and C8": "1 H at 1.09 Å, 2 C at 1.49 to 1.53 Å (C–C–C 101 to 106°) and 1 Br at 1.95 to 1.99 Å", "C7": "1 O at 1.36 Å and 2 C at 1.40 Å", "C9": "2 H at 1.09 and 1.10 Å (108° apart) and 2 C at 1.50 and 1.53 Å (C–C–C 101°)", "C10": "3 H at 1.09 Å and 1 O at 1.44 Å", "H1, H2, H3, H4, H5, H6 and H7": "1 C at 1.09 to 1.10 Å", "O": "2 C at 1.36 and 1.44 Å (112° apart)", "Br1, Br2, Br3, Br4 and Br5": "1 C at 1.88 to 1.99 Å"}, "lowest_mixture_of_other_formulas": [{"formula": "C", "share_of_atoms": 0.435}, {"formula": "HBr", "space_group": "Cmc2_1", "share_of_atoms": 0.348, "formation_energy_eV_per_atom": -0.264, "structure_is_from": "the Materials Project"}, {"formula": "(H3O)Br", "space_group": "R3m", "share_of_atoms": 0.217, "formation_energy_eV_per_atom": -0.827, "structure_is_from": "the Materials Project"}], "energy_above_that_mixture_meV_per_atom": 225}, "measured": ["Measured at 293 K: a = 8.889 Å, b = 8.928 Å, c = 9.679 Å, α = 98.38°, β = 113.16° and γ = 101.06° (Acta Crystallographica E, 2005; COD 2205041). The relaxed volume is 3.4% smaller. In the measured cell, the relaxed fractional coordinates put every atom but H within 0.25 Å of its measured place, and every H within 0.41 Å. A measured place of H is often rough, above all where it was found with X-rays, which hardly see H and put it too near the atom that it is bonded to.", "Measured: volume 14.61 Å³/atom (293 K, diffraction)."], "structure": {"cell": {"a": 8.777, "b": 8.824, "c": 9.39, "alpha": 100.26, "beta": 110.13, "gamma": 100.23}, "sites": [["C", "2i", 0.0506, 0.0876, 0.2995], ["C", "2i", 0.0516, 0.2251, 0.6914], ["C", "2i", 0.1112, 0.8339, 0.3185], ["C", "2i", 0.1299, 0.2465, 0.2878], ["C", "2i", 0.1113, 0.9717, 0.7112], ["C", "2i", 0.1614, 0.9901, 0.3133], ["C", "2i", 0.1649, 0.1292, 0.7078], ["C", "2i", 0.3159, 0.249, 0.3538], ["C", "2i", 0.3235, 0.0762, 0.3107], ["C", "2i", 0.439, 0.258, 0.8813], ["H", "2i", 0.0999, 0.3487, 0.3452], ["H", "2i", 0.3225, 0.0417, 0.1921], ["H", "2i", 0.3619, 0.2936, 0.4812], ["H", "2i", 0.4351, 0.0539, 0.3921], ["H", "2i", 0.4381, 0.6989, 0.1211], ["H", "2i", 0.3996, 0.356, 0.935], ["H", "2i", 0.4428, 0.1675, 0.9473], ["O", "2i", 0.3239, 0.189, 0.7198], ["Br", "2i", 0.0434, 0.2482, 0.0625], ["Br", "2i", 0.1283, 0.4372, 0.6886], ["Br", "2i", 0.2591, 0.7016, 0.3265], ["Br", "2i", 0.2642, 0.8434, 0.7336], ["Br", "2i", 0.4634, 0.3948, 0.2942]], "relaxed_in": "r²SCAN+rVV10", "before_relaxation": {"source": "a measured one from the Crystallography Open Database", "space_group": "P-1", "cell": {"a": 8.889, "b": 8.928, "c": 9.679, "alpha": 98.38, "beta": 113.16, "gamma": 101.06}, "sites": [["C", "2i", 0.0334, 0.0819, 0.2954], ["C", "2i", 0.0661, 0.2256, 0.695], ["C", "2i", 0.0921, 0.8316, 0.3138], ["C", "2i", 0.114, 0.2412, 0.2885], ["C", "2i", 0.125, 0.9773, 0.7149], ["C", "2i", 0.1455, 0.9873, 0.3105], ["C", "2i", 0.1799, 0.1324, 0.7106], ["C", "2i", 0.3027, 0.2469, 0.3543], ["C", "2i", 0.3068, 0.0738, 0.3119], ["C", "2i", 0.4656, 0.2549, 0.8803], ["H", "2i", 0.0936, 0.3239, 0.3518], ["H", "2i", 0.307, 0.047, 0.2111], ["H", "2i", 0.3485, 0.2791, 0.4675], ["H", "2i", 0.4049, 0.0534, 0.3893], ["H", "2i", 0.4254, 0.7046, 0.1179], ["H", "2i", 0.4366, 0.3376, 0.9313], ["H", "2i", 0.47, 0.1715, 0.9331], ["O", "2i", 0.3384, 0.1947, 0.7215], ["Br", "2i", 0.0183, 0.2485, 0.0678], ["Br", "2i", 0.1436, 0.4372, 0.6928], ["Br", "2i", 0.2415, 0.7048, 0.3263], ["Br", "2i", 0.2752, 0.8499, 0.7316], ["Br", "2i", 0.4444, 0.3896, 0.2942]]}}, "notes_on_the_results": {"notes": ["DFT reaches this structure both by itself and after a learned potential has taken the relaxation's first steps. No distortion of lower symmetry was looked for, except any that an order of spins or orbitals brings, so the crystal may be unstable against one.", "The strongest bonds, judged by their lengths, form separate C₁₀H₇OBr₅ groups, and the shortest contact between those is H–H at 2.41 Å. Between atoms other than H it is C–Br at 3.25 Å.", "No moments survive from a start with parallel spins.", "The band gap is indirect, from the zone-boundary point k = (0, 0.5, 0) to the zone-boundary point k = (0, 0.5, −0.5). The least direct gap lies at a point near k = (0.08, 0.43, −0.29). Here k is in the reciprocal axes of the conventional cell."]}, "run_times": {"relaxation_and_ground_state": ["The learned potential PET-MAD, first guess at the structure, which DFT may not use (46 atoms): 18 s on 4 vCPUs (Intel Xeon).", "r²SCAN+rVV10 single point, 2 runs (46 atoms, 18 k-points, spin-polarised): 13 to 14 s each on 16 vCPUs (AMD EPYC).", "r²SCAN+rVV10 relaxation, 5 runs (46 atoms): from 11 s (18 k-points, 2 steps) to 35 s (18 k-points, 14 steps) on 16 vCPUs (AMD EPYC), summing to 98 s.", "r²SCAN+rVV10 single point with band energies, 3 runs (46 atoms, 18 k-points): from 9 s (bands at 15 k-points) to 24 s (bands at 76 k-points) on 16 vCPUs (AMD EPYC), summing to 52 s.", "Together these used 48 vCPU-minutes."]}}